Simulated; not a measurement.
{"formula": "Na4BeAlSi4O12Cl", "space_group": "I-4", "property": "band gap", "method": {"name": "HSE06, without phonons or spin–orbit coupling, but for the values that name the coupling", "program": "dft"}, "notes": ["Coordinates of k are in the reciprocal axes of the conventional cell."], "caution": "The crystal's structure or ground state is in some doubt; see the notes after the results.", "values": {"band_gap_eV": 6.44, "gap_type": "indirect", "valence_top_at": "zone-boundary point k = (0, 0, 1)", "conduction_bottom_at": "Γ", "least_direct_gap_eV": 6.54, "least_direct_gap_at": "Γ", "band_gap_with_spin_orbit_eV": 6.44}, "structure": {"cell": {"a": 8.623, "c": 8.869}, "sites": [["Na", "8g", 0.1543, 0.3015, 0.0677], ["Be", "2a", 0, 0, 0], ["Al", "2b", 0, 0, 0.5], ["Si", "8g", 0.0141, 0.2464, 0.7541], ["O", "8g", 0.0385, 0.8474, 0.8992], ["O", "8g", 0.0783, 0.1476, 0.6125], ["O", "8g", 0.1329, 0.6508, 0.6909], ["Cl", "2c", 0, 0.5, 0.25]], "relaxed_in": "r²SCAN", "starting_structure": "a measured one from the Crystallography Open Database"}, "ground_state": {"method": "r²SCAN", "program": "dft", "energy_above_hull_meV_per_atom": 0, "band_gap_eV": 5.34, "magnetic_order": "none"}, "notes_on_the_results": {"notes": ["Spin–orbit coupling doesn't change the gap in r²SCAN on this structure, and so is taken not to change HSE06's.", "The remaining notes are on the crystal's structure and ground state.", "Learned potentials relaxed some other structures of this formula and put them higher, and DFT didn't calculate them, so one may still be lower."], "on_the_method": {"known_error": "In our tests on 19 crystals other than halides to which it gave over 6 eV, HSE06 missed the measured gap, mostly an edge of absorption, by 0.65 eV on average, and was usually too narrow."}}, "run_times": {"this_property": ["HSE06 single point with band energies (23 atoms, 3×3×3 k-mesh, bands at 4 k-points): 40 s on 16 vCPUs (AMD EPYC).", "r²SCAN+SOC single point with band energies (23 atoms, 3×3×3 k-mesh, with a search for the band edges over many further k-points): 41 s on 16 vCPUs (AMD EPYC).", "Together these used 22 vCPU-minutes.", "Of these, the runs added for a study of the band edges with spin–orbit coupling (methods run: r²SCAN+SOC) used 11 vCPU-minutes.", "A calculation may also rest on runs that weren't added for it."]}}